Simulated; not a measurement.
{"formula": "Sr5(O2)(PO4)3", "space_group": "P6_3/m", "property": "band gap", "method": {"name": "HSE06, without phonons or spin–orbit coupling", "program": "dft", "known_error": "In our tests HSE06 left no gap in two magnets that are measured to have one of about 1 eV or more."}, "notes": ["The calculation keeps the crystal's symmetry, so it could miss a gap that needs orbitals or charges to order, or atoms to pair.", "The remaining notes are on the crystal's structure and ground state.", "r²SCAN can give a metal moments that are too large, or that the real one lacks, and can choose the wrong order."], "caution": "The crystal's structure or ground state is in some doubt; see the notes after the results.", "values": {"band_gap_eV": 0.0, "sizes_of_the_largest_moments_within_atomic_spheres_μB": {"O": 0.33}}, "structure": {"cell": {"a": 9.777, "c": 7.273}, "sites": [["Sr", "4f", "1/3", "2/3", 0.0001], ["Sr", "6h", 0.0121, 0.2553, 0.25], ["P", "6h", 0.4026, 0.3694, 0.25], ["O", "4e", 0, 0, 0.0908], ["O", "6h", 0.1477, 0.6673, 0.25], ["O", "6h", 0.5344, 0.1196, 0.25], ["O", "12i", 0.0866, 0.3492, 0.5782]], "relaxed_in": "r²SCAN", "starting_structure": "a calculated one from the Alexandria database"}, "ground_state": {"method": "r²SCAN", "program": "dft", "energy_above_hull_meV_per_atom": 0, "band_gap_eV": 0.0, "magnetic_order": "antiferromagnetic"}, "notes_on_the_results": {"notes": ["The bands touch, cross or nearly do, so any gap is under 0.05 eV.", "The band edges aren't followed once the gap has closed, so how far the bands overlap or have crossed is unknown.", "The remaining notes are on the crystal's structure and ground state.", "The crystal's O₂ or O₃ groups have unpaired electrons, which r²SCAN spreads into a band. The superoxides of K, Rb and Cs are really insulators (Kováčik et al., 2012, arXiv:1206.1423), and this crystal may well be one too."]}, "run_times": {"this_property": ["HSE06 single point with band energies, 2 runs (88 atoms, 4 k-points, spin-polarised): 2.8 min (bands at 3 k-points) and 6.8 min (bands at 11 k-points) on 32 vCPUs (AMD EPYC)."]}}